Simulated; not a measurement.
{"formula": "NiFe2I6Br2", "space_group": "P-3", "property": "Bader charges", "method": {"name": "r²SCAN+U+rVV10 (U = 2.4 eV on Ni and 2.5 eV on Fe), with Bader's analysis of the density", "program": "our DFT code", "known_error": "In our tests on over 100 crystals, our DFT code's and VASP's mean charges of an element differed by 0.01 e in the median, and by about 0.3 e at most, in perchlorates, where our DFT code's match a calculation with all the electrons."}, "notes": ["A Bader charge is not an oxidation state: in a salt it's usually smaller, and in an alloy it also counts how the atoms share the space.", "Our own script averages the atoms' charges, and gives any maximum of the density on a bond between two like atoms of a non-metal or metalloid to those atoms.", "The values leave out spin–orbit coupling.", "The remaining notes are on the crystal's structure and ground state.", "In our tests on five chlorides and bromides, the gap in r²SCAN with a U was up to 1.5 eV too narrow.", "With spin–orbit coupling a gap in r²SCAN+U+rVV10 is usually too narrow, so it needn't be nearer the real one than the gap without.", "r²SCAN+U+rVV10 can choose the wrong magnetic order, or give one to a crystal that really has none."], "caution": "The crystal's structure or ground state is in some doubt; see the notes after the results.", "structure": {"cell": {"a": 7.03, "c": 9.559}, "sites": [["Ni", "1a", 0, 0, 0], ["Fe", "2d", "1/3", "2/3", 0.2554], ["I", "6g", -0.0113, 0.3114, 0.1713], ["Br", "2d", "1/3", "2/3", 0.4948]], "relaxed_in": "r²SCAN+U+rVV10 (U = 2.4 eV on Ni and 2.5 eV on Fe)", "starting_structure": "a calculated one from the Alexandria database"}, "values": {"mean_charges_e": {"Ni": 0.78, "Fe": 1.21, "I": -0.38, "Br": -0.47}, "mean_basin_volumes_Å3": {"Ni": 12.8, "Fe": 13.9, "I": 43.2, "Br": 41.2}}, "ground_state": {"method": "r²SCAN+U+rVV10", "program": "our DFT code", "energy_above_hull_meV_per_atom": 151, "magnetic_order": "ferrimagnetic", "kind_of_order_is_decided_in_this_method": false}, "notes_on_the_results": {"notes": ["The basins leave out 7% of the cell, where the density is under 0.001 electrons per bohr³.", "The remaining notes are on the crystal's structure and ground state.", "The magnetic order is undecided, since the lowest states are too close to rank with confidence."]}, "run_times": {"this_property": ["Our DFT code, r²SCAN+U+rVV10 single point with Bader charges (11 atoms, 108 k-points, spin-polarised): 25 s on 16 vCPUs (AMD EPYC)."]}}